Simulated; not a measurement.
{"formula": "MgTa4Ir5", "space_group": "P4/mmm", "property": "plasma frequency and Fermi velocity", "method": {"name": "r²SCAN", "program": "The DFT code and BoltzTraP2 26.3.1", "known_error": "In our tests on 28 metals, its plasma frequencies missed the measured ones by 13% in the median and were mostly too high, most of all in the magnets Fe and FeSn, at 1.7 and 2.6 times the measured."}, "notes": ["BoltzTraP2 interpolated the bands from 364 irreducible k-points. The sums over the Fermi surface are at 300 K, without spin–orbit coupling. The plasma frequency is Drude's, unscreened. All electrons are taken to have one mean free path λ, which isn't calculated. Correlations that make electrons heavier are left out."], "values": {"plasma_frequency_eV": 6.27, "rms_fermi_velocity_1e5_m_per_s": 5.48, "resistivity_times_mean_free_path_1e-16_ohm_m2": 7.96, "lowest_plasma_frequency_eV": 5.73, "highest_plasma_frequency_eV": 6.53, "resistivity_times_mean_free_path_along_best_axis_1e-16_ohm_m2": 7.01, "resistivity_times_mean_free_path_along_worst_axis_1e-16_ohm_m2": 10.9}, "structure": {"cell": {"a": 2.914, "c": 18.505}, "sites": [["Mg", "1a", 0, 0, 0], ["Ta", "2g", 0, 0, 0.1919], ["Ta", "2g", 0, 0, 0.3977], ["Ir", "1d", 0.5, 0.5, 0.5], ["Ir", "2h", 0.5, 0.5, 0.098], ["Ir", "2h", 0.5, 0.5, 0.2951]], "relaxed_in": "r²SCAN", "starting_structure": "a calculated one from the Alexandria database"}, "ground_state": {"method": "r²SCAN", "program": "dft", "energy_above_hull_meV_per_atom": 45, "magnetic_order": "none"}, "notes_on_the_results": {"notes": ["The plasma frequency is 6.53 eV in the ab plane and 5.73 along c, with a root mean square of 6.27. On their own k-mesh, these sums have 0.79 states per eV and atom at the Fermi level.", "The resistivity times λ is 7.01 × 10⁻¹⁶ Ω m² in the ab plane and 10.9 along c, with a harmonic mean of 7.96."]}, "run_times": {"this_property": ["r²SCAN single point with band energies (10 atoms, 392 k-points, bands at 63 k-points): 18 s on 4 vCPUs (AMD EPYC).", "r²SCAN single point with band energies, 4 runs (10 atoms, 392 k-points): from 10 s (bands at 155 k-points) to 19 s (bands at 320 k-points) on 16 vCPUs (AMD EPYC), summing to 65 s.", "BoltzTraP2, band interpolation and Boltzmann transport, 3 runs (10 atoms, 14 bands): from 18 s (63 irreducible k-points) to 23 s (364 irreducible k-points) on 4 vCPUs (AMD EPYC), summing to 64 s.", "Together these used 23 vCPU-minutes."]}}